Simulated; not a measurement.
{"formula": "AlF3", "space_group": "Pm-3m", "property": "phonon spectrum", "method": {"name": "harmonic phonons by finite displacements in r²SCAN", "program": "Our DFT code for the forces and phonopy 4.13 for the interpolation, with our own scripts for the force constants and sums", "known_error": "In our tests of r²SCAN, 11 of 136 crystals with a measured structure had an imaginary mode, and in 7 crystals whose lowest mode was at 20i to 73i cm⁻¹, VASP's lay within 9 cm⁻¹ of it."}, "notes": ["The force constants are from frozen waves at 14 distinct wavevectors, on a superlattice that is at least 20 Å across.", "The LO–TO splitting is from Born charges and ε∞ found by perturbation theory in our DFT code with r²SCAN.", "The optical frequencies at Γ are without the shift of the longitudinal modes.", "The zone's boundary is listed only where a wave doubles the cell.", "The dispersion's lines are in the reciprocal axes of the conventional cell, and run from Γ up to the wave that doubles the primitive cell. A point with * is interpolated, which is least sure for the lowest branches, and can make a real mode imaginary. At ζ = 0 the longitudinal modes have their shift for that direction.", "A negative frequency is an imaginary one.", "The remaining notes are on the crystal's structure and ground state.", "A real form can lie above another if it is made at high pressure or temperature. DFT can also misrank two forms, as r²SCAN puts rutile above anatase, and hcp Co above bcc.", "The gap of a halide in r²SCAN is typically 25 to 35% too narrow, by our tests."], "caution": "Some of these results are doubtful; see the notes after them.", "structure": {"cell": {"a": 3.596}, "sites": [["Al", "1a", 0, 0, 0], ["F", "3d", 0.5, 0, 0]], "relaxed_in": "r²SCAN", "starting_structure": "a calculated one from the Materials Project"}, "values": {"has_imaginary_modes": true, "most_imaginary_frequency_cm-1": -63, "most_imaginary_at": "R", "highest_frequency_cm-1": 814, "optical_frequencies_at_gamma_cm-1": [229, 229, 229, 334, 334, 334, 666, 666, 666], "highest_longitudinal_frequency_at_gamma_cm-1": 814, "frequencies_at_zone_boundary_cm-1": {"R": [-63, -63, -63, 363, 363, 363, 489, 489, 549, 549, 549, 729], "M": [-62, 244, 255, 255, 256, 256, 366, 491, 574, 574, 656, 690], "X": [127, 127, 234, 257, 257, 273, 308, 308, 620, 641, 661, 661]}, "dispersion_cm-1": {"(ζ, 0, 0)": {"ζ = 0": [0, 0, 0, 229, 229, 229, 334, 334, 430, 666, 666, 814], "ζ = 1/8*": [50, 50, 116, 230, 231, 231, 332, 332, 442, 665, 665, 802], "ζ = 1/4": [92, 92, 208, 231, 238, 238, 324, 324, 479, 663, 663, 765], "ζ = 3/8*": [118, 118, 233, 250, 250, 259, 313, 313, 547, 661, 661, 707], "ζ = 1/2": [127, 127, 234, 257, 257, 273, 308, 308, 620, 641, 661, 661]}, "(ζ, ζ, 0)": {"ζ = 0": [0, 0, 0, 229, 229, 229, 334, 334, 430, 666, 666, 814], "ζ = 1/8*": [72, 104, 139, 220, 233, 244, 330, 356, 440, 648, 664, 803], "ζ = 1/4": [140, 144, 212, 222, 243, 297, 314, 427, 473, 604, 661, 771], "ζ = 3/8*": [75, 200, 240, 248, 252, 288, 350, 489, 532, 567, 657, 723], "ζ = 1/2": [-62, 244, 255, 255, 256, 256, 366, 491, 574, 574, 656, 690]}, "(ζ, ζ, ζ)": {"ζ = 0": [0, 0, 0, 229, 229, 229, 334, 334, 430, 666, 666, 814], "ζ = 1/8": [111, 111, 163, 211, 245, 245, 355, 355, 438, 648, 648, 804], "ζ = 1/4": [141, 141, 158, 288, 297, 297, 415, 415, 466, 602, 602, 779], "ζ = 3/8": [69, 79, 79, 347, 347, 349, 473, 473, 517, 559, 559, 748], "ζ = 1/2": [-63, -63, -63, 363, 363, 363, 489, 489, 549, 549, 549, 729]}}, "density_of_states": {"bin_width_cm-1": 50, "percent_of_modes": [1, 3, 9, 9, 10, 9, 13, 6, 3, 5, 5, 8, 7, 4, 5, 3, 0], "percent_imaginary": 0.9}, "mean_frequency_cm-1": null, "zero_point_energy_meV_per_atom": null, "vibrational_entropy_J_per_K_mol_atoms": null, "isochoric_heat_capacity_J_per_K_mol_atoms": null}, "ground_state": {"method": "r²SCAN", "program": "our DFT code", "energy_above_hull_meV_per_atom": 10, "magnetic_order": "none"}, "notes_on_the_results": {"notes": ["There are imaginary modes at 3 of the 14 wavevectors that were calculated. The lowest calculated mode is 63i cm⁻¹ at R. It has 100% of its kinetic energy on F. F moves furthest. So the crystal would distort at 0 K, unless zero-point motion prevents it. Heat can make such a structure stable, which harmonic phonons can't show.", "The sums over the modes don't count as values, since they need every mode to be real. With every imaginary mode, which is 0.9% of all, taken as a real one of the same size, the sums over the zone give a mean frequency of 380 cm⁻¹, a zero-point energy of 70.6 meV per atom, and at 298 K an entropy of 17.9 and a heat capacity of 18.6 J/(K·mol of atoms).", "The remaining notes are on the crystal's structure and ground state.", "The crystal lies 10 meV per atom above another structure of this formula, a measured one (COD 1000467) in space group R-3c."]}, "run_times": {"this_property": ["Our DFT code, r²SCAN single point, 8 runs: from 4 s (4 atoms, 8×8×8 k-mesh) to 12 s (8 atoms, 256 k-points) on 4 vCPUs (AMD EPYC), summing to 74 s.", "Our DFT code, r²SCAN single point, 25 runs: from 7 s (16 atoms, 128 k-points) to 24 s (32 atoms, 64 k-points) on 16 vCPUs (AMD EPYC), summing to 5.2 min.", "Our DFT code, r²SCAN DFPT permittivity and Born charges with their ground state (4 atoms, 256 k-points, further k-points of its own for the field's response): 5 s on 4 vCPUs (AMD EPYC).", "phonopy, phonon spectrum and thermal properties from given force constants (4 atoms): 3 s on 4 vCPUs (AMD EPYC).", "phonopy, phonon density of states from given force constants (4 atoms): 4 s on 4 vCPUs (AMD EPYC).", "phonopy, phonon dispersion from given force constants (4 atoms): 2 s on 4 vCPUs (AMD EPYC).", "Together these used 89 vCPU-minutes."]}}